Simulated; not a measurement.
{"step": "Al(Me-amd)(CH3)2* → Al(CH3)2* + Me-amd*", "abbreviations": {"Me-amd": "N,N'-dimethylacetamidinate, C4H9N2"}, "face": "NiAl(100)", "about": "Part of a network of reactions for the thermal atomic layer deposition of NiAl on itself. The slab was cut from the crystal at rev-vdW-DF2's lattice (a = 2.881 Å), and is 8.6 Å thick, with its lowest 57% of atoms held and Al outermost. In rev-vdW-DF2 its surface energy is 26% above that of the lowest face that was tried, (110), at chemical potentials midway between those of the film's equilibria with its two neighbouring solids. In rev-vdW-DF2's tests of this slab with Cl, CO and an adatom, a finer k-mesh than the energies' moved an energy of adsorption by up to 0.02 eV (1.4%), a wider cell (where the site was the same) by 0.007 eV (0.4%), and more held layers by 0.03 eV (1.9%), where the percentages are of those energies' mean size.", "method": "Plane-wave PAW DFT in our DFT code. rev-vdW-DF2 made the structures and vibrations, from starts that learned potentials proposed, and r²SCAN+rVV10, optB88-vdW and RPBE are single points on those structures. optB88-vdW is close kin to rev-vdW-DF2, so their agreement shows little, and RPBE has no dispersion, so it binds large fragments too weakly. A star marks what is adsorbed. Each fragment is alone in its cell on a clean face, where a film that grows is crowded and rough. Energies are electronic, with no zero-point energy unless they say so. The slab is Al48Ni36, with its lowest 48 atoms held, in a cell of 1.00 nm² by 27.5 Å, with a dipole correction. Its k-mesh is 2×2 shifted for structures and 3×3 shifted for energies, which are extrapolated from a Gaussian smearing of 0.2 eV. Each energy had a search for lower electronic states. rev-vdW-DF2's also tested for a magnet, and the other methods have spin only where it found one. Wavenumbers are with the slab held still, so by the reduced mass the stretch of a bond to one of its atoms is too low, by up to about half where that atom is much the lighter. Reactants and products are each at their lowest found, and apart, from runs that aren't among those timed here. Free molecules and solids were relaxed in rev-vdW-DF2 too, in cells and meshes of their own, and each method has one cutoff for them and the slab. Atoms count as bonded within 1.22 times the sum of their covalent radii plus 0.1 Å, and hollows of different stacking aren't told apart.", "search": "The learned potential PET-MAD began 32 scans, and refined the lowest, which it also tried at 24 other places. Another learned potential climbed from 32 copies of the lowest tops. A second search began from a low pose of Al(Me-amd)(CH3)2* that DFT had relaxed. DFT tried 4 of the lowest paths, and a lower one may exist. Moves between sites and conformers are taken to be faster than the step. One calculator jumped between all these structures, which is the likely cause of any warning on its trajectory's energy.", "known_errors": ["Against 15 barriers of small molecules on Ru, Rh, Ir and NiAl, derived from measurements (three are those of functionals that match molecular beams, one of them RPBE), the mean absolute error was 0.41 eV (46% of the mean size) in rev-vdW-DF2, 0.50 (55%) in r²SCAN+rVV10, 0.35 (39%) in optB88-vdW and 0.16 (18%) in RPBE. On average rev-vdW-DF2 put the 7 from the gas 0.56 eV (77%) too low, the 5 splittings on the surface 0.29 eV (31%) too low and the 3 recombinations 0.28 eV (22%) too high. In rev-vdW-DF2, 29 differences between them of over 0.2 eV (0.87 on average) were 58% off, and 86% had the right sign. So rev-vdW-DF2 missed our pass mark (0.2 eV and 25%, with differences under 50% off and 85% right in sign). RPBE met it. Trends between faces are barely tested. No measured case had a halogen, a precursor or a large ligand, or was on Mo or a silicide.", "In all 26 whole reactions that were checked against tabulated enthalpies (of metal halides, carbonyls and RuO₄), all four methods put the way from the gaseous precursor to the film too far uphill, by a mean 1.6 to 1.9 eV a molecule (47% to 57% of the mean size). Their spread doesn't show this error, and how it's shared among the steps is unknown.", "A random 162 steps were searched again on PET-MAD alone, about three times as hard and from another seed. In rev-vdW-DF2 its top was over 0.1 eV lower (about 14% of a typical barrier) in 24, and that much higher in 11. Only 10 of the lower ones were converged saddles that lead to the products, and those were at most 0.5 eV lower.", "As a test of the program alone, VASP made r²SCAN+rVV10 single points on the same structures for 1099 steps of smaller fragments without spin. Its barriers differed from our DFT code's by a mean 0.004 eV (0.6% of their mean size), and by at most 0.03."], "outcome": "The top is a saddle that was converged on DFT's forces, with a negative curvature along its mode. DFT relaxations from its two sides gave the structures before and after it. Those could stop at 0.05 eV/Å, so either may be a shelf and no true minimum.", "top_above_the_reactants_eV": {"rev-vdW-DF2": 0.74, "r²SCAN+rVV10": 0.88, "optB88-vdW": 0.7, "RPBE": 0.31, "range": "0.57 eV, 87% of their mean size (0.18 eV without RPBE)"}, "top_above_the_free_molecule_eV": {"rev-vdW-DF2": -2.33, "r²SCAN+rVV10": -2.46, "optB88-vdW": -2.47, "RPBE": -0.73, "range": "1.74 eV, 87% of their mean size (0.14 eV without RPBE)", "signs": "agree"}, "reaction_energy_eV": {"rev-vdW-DF2": 0.09, "r²SCAN+rVV10": 0.18, "optB88-vdW": 0.1, "RPBE": -0.26, "range": "0.44 eV, 279% of their mean size (0.09 eV without RPBE)", "signs": "differ, but only by RPBE's"}, "rates": {"about": "By transition-state theory, at kT/h over the highest in free energy of the top and the two sides, with no tunnelling, diffusion or count of equivalent paths. Where two fragments meet, a constant is per site, and is to be multiplied by both coverages. The adsorbate's atoms vibrate harmonically on a rigid slab, with imaginary modes and those under 50 cm⁻¹ raised to that, which understates the entropy of what is loosely bound.", "°C": [200, 300, 400], "forward": {"rev-vdW-DF2_zero_point_change_to_the_top_eV": 0.03, "rev-vdW-DF2_prefactor_over_the_top_at_300_°C_per_s": "1.4e+14", "log10_rate_constant_per_s": {"rev-vdW-DF2": [5.9, 7.4, 8.4], "r²SCAN+rVV10": [4.4, 6.2, 7.4], "optB88-vdW": [6.4, 7.8, 8.7], "RPBE": [10.5, 11.2, 11.6], "range": [6.1, 5.0, 4.2], "range_without_RPBE": [2.0, 1.6, 1.3]}}, "backward": {"rev-vdW-DF2_zero_point_change_to_the_top_eV": 0.06, "rev-vdW-DF2_prefactor_over_the_top_at_300_°C_per_s": "9.2e+12", "log10_rate_constant_per_s": {"rev-vdW-DF2": [5.5, 6.8, 7.7], "r²SCAN+rVV10": [4.9, 6.3, 7.3], "optB88-vdW": [6.0, 7.2, 8.0], "RPBE": [6.3, 7.4, 8.3], "range": [1.4, 1.1, 1.0], "range_without_RPBE": [1.1, 0.9, 0.7]}}, "from_the_gas": {"about": "Of an ideal gas that is trapped at every collision, and then either leaves or takes this step, on 15 sites a nm².", "collisions_per_site_and_s_at_10_Pa": [6800.0, 6200.0, 5700.0], "log10_chance_per_collision": {"rev-vdW-DF2": [0.0, 0.0, 0.0], "r²SCAN+rVV10": [0.0, 0.0, 0.0], "optB88-vdW": [0.0, 0.0, 0.0], "RPBE": [-0.8, -2.0, -2.8], "range": [0.8, 2.0, 2.8], "range_without_RPBE": [0.0, 0.0, 0.0]}}}, "in_rev-vdW-DF2": {"apart": {"Al(Me-amd)(CH3)2*": "Al to 3 Al; C to 1 Al (×2); N to 1 Al; N to 2 Al", "Al(CH3)2*": "Al to 4 Al; C to 1 Al", "Me-amd*": "N to 2 Al (×2); C to 1 Al"}, "along_the_path": {"before": {"eV_against_the_top_on_the_structures_mesh": -0.01, "parting_Al1–N14_Å": 2.38, "bonded": "Al to 1 Al; N to 1 Al (×2)"}, "top": {"eV_against_the_top_on_the_structures_mesh": 0.0, "parting_Al1–N14_Å": 2.75, "bonded": "Al to 1 Al; N to 1 Al (×2)"}, "after": {"eV_against_the_top_on_the_structures_mesh": -0.27, "parting_Al1–N14_Å": 4.29, "bonded": "Al to 2 Al; N to 1 Al (×2)"}}, "at_the_top": {"bonds_to_the_slab_Å": {"Al1–Al(s)": [2.56], "N14–Al(s)": [1.99], "N20–Al(s)": [1.95]}, "own_bonds_Å": {"Al1–C2": 1.99, "Al1–C6": 1.99, "C10–N14": 1.48, "N14–C15": 1.36, "C15–C16": 1.51, "C15–N20": 1.33, "N20–C21": 1.47}, "bader_charge_e": "not given, as its basins were doubtful", "work_function_eV": {"clean": 4.22, "with_it": 3.43}, "largest_move_of_a_slab_atom_Å": 0.12, "wavenumbers_cm-1": "41i 41 63 79 102 109 122 130 135 148 153 161 175 223 229 233 241 256 283 321 381 454 518 542 545 554 580 622 628 636 701 817 955 1002 1019 1079 1088 1101 1119 1137 1159 1165 1334 1358 1369 1390 1392 1395 1401 1407 1412 1426 1430 1435 1444 1466 1500 2896 2901 2902 2905 2954 2956 2958 2966 2968 2991 2992 3004 3011 3017 3080", "structure_Å": "Al1 0.00 0.00 2.62; C2 1.29 -1.11 3.64; H3 0.75 -2.03 3.93; H4 1.63 -0.64 4.58; H5 2.18 -1.44 3.08; C6 -1.39 0.85 3.76; H7 -1.02 1.19 4.74; H8 -2.15 0.06 3.96; H9 -1.92 1.68 3.28; C10 0.78 3.19 2.82; H11 -0.21 3.27 2.34; H12 1.24 4.19 2.79; H13 0.61 2.89 3.86; N14 1.56 2.19 2.07; C15 2.71 1.74 2.66; C16 3.02 2.21 4.06; H17 4.05 1.99 4.35; H18 2.35 1.74 4.80; H19 2.87 3.29 4.13; N20 3.54 0.93 2.02; C21 4.59 0.26 2.81; H22 5.48 0.91 2.96; H23 4.21 -0.08 3.79; H24 4.92 -0.64 2.27; Al(s) -0.29 -0.15 0.07; Al(s) 1.31 2.26 0.10; Al(s) 3.66 0.70 0.09"}}, "notes": ["No barrier was sought between the gas and its adsorbed state."], "run_times": ["a search for a fragment's poses with the learned potential PET-MAD (108 atoms): 875 s on 16 vCPUs (Intel Xeon).", "a search for a step's saddles with the learned potential PET-MAD, 2 runs (108 atoms): 1,087 to 1,431 s each on 16 vCPUs (AMD EPYC).", "rev-vdW-DF2 search for a saddle and its ends in our DFT code, with the learned potential PET-MAD choosing the steps, 3 runs (108 atoms): 362 to 738 s each on 16 vCPUs (AMD EPYC, Intel Xeon).", "rev-vdW-DF2 relaxation of a slab in our DFT code (84 atoms): 53 s on 16 vCPUs (Intel Xeon).", "rev-vdW-DF2 single point on a slab in our DFT code, with a search for lower electronic states, 3 runs (84 to 108 atoms): 37 to 280 s each on 16 vCPUs (AMD EPYC, Intel Xeon).", "r²SCAN+rVV10 single point on a slab in our DFT code, with a search for lower electronic states, 2 runs (84 to 108 atoms): 130 to 156 s each on 16 vCPUs (AMD EPYC).", "optB88-vdW single point on a slab in our DFT code, with a search for lower electronic states, 2 runs (84 to 108 atoms): 49 to 73 s each on 16 vCPUs (AMD EPYC, Intel Xeon).", "RPBE single point on a slab in our DFT code, with a search for lower electronic states, 2 runs (84 to 108 atoms): 32 to 44 s each on 16 vCPUs (AMD EPYC, Intel Xeon).", "searches for saddles and their ends with a learned potential, and not DFT (108 atoms): 30 s on one shared H100.", "rev-vdW-DF2 force constants of an adsorbate by finite differences in our DFT code, 4 runs (108 atoms): 522 to 977 s each on 16 vCPUs (AMD EPYC, Intel Xeon)."]}